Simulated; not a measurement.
{"formula": "ScPaTiO6", "space_group": "P-31c", "property": "spin–orbit splittings at the band edges", "method": {"name": "r²SCAN with spin–orbit coupling", "program": "dft", "known_error": "In our tests on 11 semiconductors with no atom heavier than tellurium, r²SCAN's split-off energies were typically 5% under the measured ones (in Carrier and Wei, arXiv:cond-mat/0403409), while its gaps are usually too narrow, and its spin splittings have had only one test against measurement (Sakano et al., arXiv:1205.3005)."}, "notes": ["The bands, and so the gap, were made self-consistent with spin–orbit coupling, with no atom moved.", "The crystal has an inversion, which with time reversal keeps every level twofold, so no band's spins are split.", "The remaining notes are on the crystal's structure and ground state.", "Few compounds of Pa have been made, so a missing competing phase is likelier than usual.", "Where empty 5f levels set the gap, that in r²SCAN can be far narrower than a hybrid functional's, and we haven't tested it against measurement."], "values": {"r²SCAN_gap_without_the_coupling_eV": 3.06, "r²SCAN_gap_with_the_coupling_eV": 2.99, "valence_top_at": "Γ", "conduction_bottom_at": "M", "valence_spin_splitting_meV": 0, "valence_spin_splitting_coefficient_α_eV_Å": 0, "conduction_spin_splitting_meV": 0, "conduction_spin_splitting_coefficient_α_eV_Å": 0}, "structure": {"cell": {"a": 5.205, "c": 9.484}, "sites": [["Sc", "2c", "1/3", "2/3", 0.25], ["Pa", "2b", 0, 0, 0], ["Ti", "2d", "2/3", "1/3", 0.25], ["O", "12i", 0.0192, 0.3529, 0.6349]], "relaxed_in": "r²SCAN", "starting_structure": "a calculated one from the Alexandria database"}, "ground_state": {"method": "r²SCAN", "program": "dft", "energy_above_hull_meV_per_atom": 52, "magnetic_order": "none"}, "notes_on_the_results": {"notes": ["Without the coupling, neither edge is a threefold level that lies clear of the other bands, so no split-off energy is given."]}, "run_times": {"this_property": ["r²SCAN+SOC single point with band energies (18 atoms, 48 k-points, with a search for the band edges over many further k-points): 20 s on 16 vCPUs (Intel Xeon)."]}}